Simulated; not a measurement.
{"material": "amorphous SiO₂/largely crystalline HfO₂ with an oxide layer of 75% Te and 25% Sr", "family": "dipole layers between amorphous silica and largely crystalline hafnia", "design": {"dopant": "Sr", "codopant": "Te", "share": 75}, "added_cations_1e14_per_cm2": {"Sr": 1.81, "Te": 5.44}, "method": "Learned potentials made this structure. NEP89 quenched the two films, and PET-MAD relaxed them, and then, with every mass set to 25 u, melted the middle of the stack at 5000 K, held it at 3200 K for 4.5 ps, cooled it to 1400 K in 9 ps and then to 100 K, and relaxed it. r²SCAN at 500 eV (PAW, Γ point, dipole correction) then relaxed it for up to 12 steps, towards 0.12 eV/Å. Atoms tagged 0 stayed where the potentials put them, and those tagged 2 moved as one body. The undoped stacks' and crystalline oxides' values were calculated beforehand in the DFT code, with the same PAW files. A threshold shift is the vacuum step of a blank, which is the same stack with a layer of HfO₂, less this stack's.", "check_against_measurements": "This method missed its check: for six elements, differences between mean shifts were 0.32 V off, where 0.25 was allowed and predicting no change gives 0.44. That supports a large change's direction, and not its size. The other quantities are unchecked. Measured with Sr alone, in other stacks: the most negative of five caps of unknown dose (Kirsch et al., Applied Physics Letters, 2008), whose shifts were 0.25 to 0.6 V in size (Sivasubramani et al., VLSI Symposium 2007). No measured shift was compared for Te.", "limits": "There is no silicon channel, gate metal or fixed charge, and the layer was put at the interface by hand. The potentials have no explicit long-range electrostatics. PET-MAD's energies favour large dipoles more than r²SCAN's do, so it probably exaggerates differences between layers. The slab's free faces can set its gap. The melt's height is fixed by an assumed volume for each oxide, which the added thickness mostly repeats.", "note": "This is one small glass. Its step scatters from glass to glass by 0.6 to 1.2 V, depending on the layer, so only the mean of many is a prediction. A state's shares are as the DFT code divides it among the atoms, and another division would give other shares.", "zero_of_the_shifts": "The blank only adds HfO₂ to HfO₂, which should shift nothing, yet its vacuum step lies 0.26 ± 0.05 V from that of the stack with no layer, for an unknown cause. So the zero of these shifts is unsure by about that much, and those from the blank were mostly more negative than the measured ones.", "threshold_shift_of_all_cells_V": {"mean": -0.873, "standard_error": 0.079, "cells": 127, "mean_from_the_stack_with_no_layer": -0.61}, "r2SCAN": {"vacuum_step_hafnia_less_silica_eV": 1.58, "slab_gap_eV": 1.961, "highest_filled_state_shares": {"Si": 0.0, "O": 0.9, "Hf": 0.04, "Te": 0.05, "Sr": 0.0}, "lowest_empty_state_shares": {"Si": 0.03, "O": 0.47, "Hf": 0.0, "Te": 0.49, "Sr": 0.0}, "threshold_shift_V": -3.555, "largest_force_left_eV_per_angstrom": 0.106, "dopants": {"Sr": {"effective_coordination_number": 5.54, "oxygen_bond_angstrom": 2.477, "share_of_its_oxygens_on_Si": 0.23, "share_of_its_oxygens_on_Hf": 0.77}, "Te": {"effective_coordination_number": 3.11, "oxygen_bond_angstrom": 1.902, "share_of_its_oxygens_on_Si": 0.4, "share_of_its_oxygens_on_Hf": 0.45}}, "Si_O_Si_bridges": 42, "oxygens_on_one_Si": 12, "O_O_bonds": 0}, "structure_from_the_learned_potentials": {"cell_angstrom": [10.5, 10.5, 30.0], "elements": "Si Si O O O Si O Si Si O O Si O O Si O O O O O O Si O O Si Si Si Si O O O Si O O O O Si O Si O O O O O Si O O O Si O O Si O Si O O Si O O O Si O Si O O O O O Si O Si O O O O Hf O Hf O Hf O O Hf O Hf Hf O O Hf O O O Hf O Hf O Hf O O O Hf O Hf O Hf Hf O Hf O O O O O O O O O O O O Hf O O O O Hf Hf O O Hf O O O Hf Hf Hf O Hf O O Hf O O O O O Te O Sr Te Te O O Te O Te O O Sr O O O Te O O O", "tags": "0110110001000111101101101011110110011101111111001001001110100000110001002121111122221222211212122111112211122121112121212212121212222122211122111111111111111111111111", "positions_angstrom": [[5.265, 9.789, 6.362], [7.594, 5.732, 9.401], [9.405, 3.819, 14.215], [4.364, 3.748, 6.767], [8.656, 5.203, 10.518], [2.223, 3.033, 15.526], [2.082, 4.79, 7.418], [4.171, 7.804, 8.376], [0.012, 1.104, 7.089], [2.859, 4.578, 15.284], [4.382, 6.175, 8.095], [0.307, 8.926, 6.098], [2.952, 1.602, 7.572], [9.558, 6.343, 14.591], [0.131, 7.868, 10.915], [8.56, 8.771, 14.319], [6.665, 6.755, 10.246], [5.263, 8.869, 7.74], [1.302, 3.026, 14.084], [1.302, 8.947, 10.78], [6.665, 4.502, 8.888], [4.812, 9.128, 11.076], [1.795, 2.933, 9.306], [0.81, 10.486, 6.201], [9.041, 7.432, 13.54], [8.231, 9.89, 6.335], [10.493, 3.278, 13.156], [6.492, 6.904, 11.854], [3.3, 1.851, 15.512], [10.025, 0.63, 14.751], [0.596, 0.721, 8.587], [4.972, 4.285, 12.542], [6.78, 2.527, 16.105], [3.448, 6.298, 5.726], [4.139, 8.991, 5.436], [1.438, 0.386, 12.595], [2.207, 10.152, 11.4], [7.417, 2.264, 10.218], [2.056, 1.378, 8.905], [3.6, 9.618, 12.003], [0.599, 6.386, 10.488], [5.201, 0.764, 17.383], [9.375, 8.279, 9.938], [5.397, 3.543, 13.914], [10.26, 4.981, 10.456], [5.439, 4.508, 16.662], [1.498, 8.148, 5.307], [10.365, 4.466, 8.894], [8.85, 4.979, 15.187], [6.758, 9.815, 5.676], [2.825, 8.132, 7.517], [6.159, 3.218, 9.776], [8.307, 6.558, 8.187], [2.994, 7.885, 5.91], [4.158, 8.147, 9.946], [2.682, 0.568, 10.133], [6.165, 3.783, 15.35], [8.932, 0.849, 6.726], [10.234, 7.839, 12.504], [9.318, 9.075, 5.408], [3.603, 5.219, 6.987], [0.397, 2.699, 6.979], [4.455, 2.186, 7.374], [5.073, 0.924, 6.537], [5.363, 3.547, 11.147], [0.232, 4.264, 11.848], [5.297, 2.321, 8.773], [10.45, 8.149, 7.516], [1.056, 3.74, 8.087], [5.828, 8.352, 12.046], [9.045, 8.014, 8.346], [8.076, 9.159, 7.768], [2.084, 5.743, 24.634], [2.141, 0.029, 17.371], [9.08, 5.743, 24.63], [7.404, 0.573, 20.474], [7.624, 0.371, 12.354], [5.24, 8.63, 19.51], [7.203, 4.303, 18.851], [7.18, 5.893, 20.545], [9.073, 2.933, 24.69], [2.079, 0.492, 24.64], [0.331, 1.784, 24.268], [0.335, 0.531, 22.684], [7.083, 5.82, 17.422], [9.087, 9.622, 23.17], [9.085, 0.494, 24.641], [0.33, 3.257, 22.881], [3.832, 7.032, 24.266], [6.862, 7.528, 16.214], [3.329, 7.712, 19.944], [5.582, 8.182, 24.693], [9.156, 8.594, 19.26], [5.578, 0.492, 24.626], [2.118, 9.187, 19.086], [7.34, 0.525, 22.684], [2.083, 4.37, 23.162], [9.342, 7.136, 20.798], [3.942, 2.658, 18.929], [0.164, 4.819, 19.38], [2.054, 3.481, 19.125], [5.934, 1.963, 20.205], [9.077, 4.368, 23.164], [7.318, 5.779, 22.684], [9.002, 3.338, 19.523], [4.075, 1.278, 20.634], [0.221, 2.34, 19.088], [5.575, 4.372, 23.166], [2.084, 2.935, 24.69], [7.199, 9.443, 19.123], [2.082, 8.185, 24.692], [0.16, 10.133, 18.989], [1.74, 9.771, 20.988], [5.764, 7.321, 20.955], [7.336, 8.503, 22.881], [7.85, 1.742, 18.617], [5.577, 5.74, 24.644], [2.128, 1.916, 20.631], [3.82, 0.523, 22.678], [9.085, 9.808, 20.972], [5.583, 9.614, 23.163], [5.575, 2.933, 24.69], [9.016, 1.882, 20.927], [3.833, 8.499, 22.873], [8.068, 6.862, 18.787], [3.827, 1.783, 24.26], [3.969, 5.825, 20.424], [3.829, 3.247, 22.865], [5.604, 5.754, 12.482], [7.331, 7.032, 24.268], [0.335, 8.503, 22.871], [0.336, 5.78, 22.679], [7.325, 3.253, 22.871], [0.339, 0.854, 20.623], [0.335, 7.036, 24.262], [2.084, 9.621, 23.164], [3.836, 5.776, 22.682], [5.951, 2.546, 18.114], [4.007, 8.744, 17.566], [7.223, 5.014, 14.96], [7.328, 1.786, 24.262], [9.087, 8.182, 24.693], [5.573, 4.686, 21.005], [5.647, 10.034, 21.09], [3.356, 4.519, 12.517], [0.612, 7.658, 18.899], [9.984, 0.215, 12.991], [8.938, 4.95, 16.773], [10.37, 1.083, 17.05], [0.567, 6.353, 20.458], [2.354, 5.638, 13.734], [8.709, 4.545, 21.07], [1.466, 3.111, 16.936], [7.632, 9.208, 15.99], [3.837, 10.258, 19.485], [7.48, 0.371, 10.541], [3.428, 6.99, 14.295], [5.615, 10.396, 10.401], [3.776, 6.416, 16.848], [9.11, 9.098, 17.091], [7.885, 6.857, 12.621], [5.51, 6.51, 18.632], [3.792, 10.459, 16.411], [2.365, 4.552, 21.02], [3.002, 5.219, 18.722], [9.868, 2.012, 12.356]]}, "structure_after_r2SCAN": {"cell_angstrom": [10.5, 10.5, 30.0], "elements": "Si Si O O O Si O Si Si O O Si O O Si O O O O O O Si O O Si Si Si Si O O O Si O O O O Si O Si O O O O O Si O O O Si O O Si O Si O O Si O O O Si O Si O O O O O Si O Si O O O O Hf O Hf O Hf O O Hf O Hf Hf O O Hf O O O Hf O Hf O Hf O O O Hf O Hf O Hf Hf O Hf O O O O O O O O O O O O Hf O O O O Hf Hf O O Hf O O O Hf Hf Hf O Hf O O Hf O O O O O Te O Sr Te Te O O Te O Te O O Sr O O O Te O O O", "tags": "0110110001000111101101101011110110011101111111001001001110100000110001002121111122221222211212122111112211122121112121212212121212222122211122111111111111111111111111", "positions_angstrom": [[5.265, 9.789, 6.362], [7.556, 5.756, 9.387], [9.284, 3.728, 14.033], [4.364, 3.748, 6.767], [8.624, 5.246, 10.484], [2.099, 3.202, 15.297], [2.082, 4.79, 7.418], [4.171, 7.804, 8.376], [0.012, 1.104, 7.089], [2.619, 4.79, 15.017], [4.382, 6.175, 8.095], [0.307, 8.926, 6.098], [2.952, 1.602, 7.572], [9.438, 6.27, 14.468], [0.122, 7.885, 10.875], [8.558, 8.826, 14.093], [6.605, 6.8, 10.162], [5.263, 8.869, 7.74], [1.227, 3.021, 13.855], [1.312, 8.942, 10.736], [6.665, 4.502, 8.888], [4.78, 9.212, 11.047], [1.803, 2.933, 9.29], [0.81, 10.486, 6.201], [8.975, 7.409, 13.448], [8.231, 9.89, 6.335], [10.395, 3.232, 12.986], [6.429, 6.994, 11.774], [3.264, 2.137, 15.338], [9.728, 0.758, 14.468], [0.596, 0.721, 8.587], [4.654, 4.539, 12.335], [6.463, 2.666, 15.778], [3.448, 6.298, 5.726], [4.139, 8.991, 5.436], [1.359, 0.342, 12.591], [2.175, 10.151, 11.412], [7.216, 2.403, 10.434], [2.056, 1.378, 8.905], [3.582, 9.647, 12.004], [0.577, 6.423, 10.379], [4.98, 0.991, 17.126], [9.356, 8.326, 9.921], [5.058, 3.704, 13.632], [10.222, 5.032, 10.411], [5.2, 4.768, 16.255], [1.498, 8.148, 5.307], [10.365, 4.466, 8.894], [8.654, 4.89, 14.972], [6.758, 9.815, 5.676], [2.825, 8.132, 7.517], [6.03, 3.313, 9.79], [8.307, 6.558, 8.187], [2.994, 7.885, 5.91], [4.14, 8.196, 9.93], [2.656, 0.58, 10.145], [5.908, 3.934, 15.023], [8.932, 0.849, 6.726], [10.219, 7.783, 12.441], [9.318, 9.075, 5.408], [3.603, 5.219, 6.987], [0.397, 2.699, 6.979], [4.455, 2.186, 7.374], [5.073, 0.924, 6.537], [5.048, 3.795, 10.944], [0.175, 4.295, 11.757], [5.297, 2.321, 8.773], [10.45, 8.149, 7.516], [1.056, 3.74, 8.087], [5.895, 8.499, 11.944], [9.045, 8.014, 8.346], [8.076, 9.159, 7.768], [1.711, 6.039, 24.239], [1.983, -0.102, 16.83], [8.707, 6.038, 24.235], [7.059, 0.877, 20.107], [7.549, 0.411, 12.311], [4.96, 8.922, 19.044], [6.833, 4.55, 18.532], [6.815, 6.169, 20.176], [8.7, 3.229, 24.295], [1.706, 0.788, 24.245], [-0.042, 2.08, 23.873], [-0.038, 0.826, 22.289], [6.809, 6.028, 17.098], [8.714, 9.918, 22.775], [8.712, 0.79, 24.247], [-0.043, 3.553, 22.487], [3.459, 7.328, 23.871], [6.802, 7.554, 15.669], [3.0, 7.92, 19.205], [5.208, 8.478, 24.298], [8.811, 8.874, 18.906], [5.204, 0.788, 24.231], [1.704, 9.435, 18.751], [6.967, 0.821, 22.289], [1.71, 4.666, 22.768], [8.98, 7.45, 20.467], [3.589, 2.832, 18.552], [-0.163, 5.131, 19.032], [1.742, 3.721, 18.804], [5.56, 2.234, 19.869], [8.704, 4.664, 22.769], [6.945, 6.075, 22.289], [8.664, 3.643, 19.124], [3.72, 1.438, 20.21], [-0.118, 2.626, 18.716], [5.202, 4.668, 22.772], [1.711, 3.23, 24.296], [6.894, 9.709, 18.769], [1.709, 8.48, 24.297], [-0.171, 10.431, 18.606], [1.41, 10.037, 20.614], [5.346, 7.589, 20.523], [6.963, 8.799, 22.486], [7.506, 2.009, 18.292], [5.204, 6.036, 24.25], [1.788, 2.154, 20.265], [3.447, 0.819, 22.284], [8.756, 10.125, 20.583], [5.21, 9.91, 22.768], [5.202, 3.228, 24.296], [8.672, 2.197, 20.552], [3.46, 8.795, 22.478], [7.803, 7.107, 18.397], [3.454, 2.079, 23.865], [3.617, 6.106, 20.065], [3.456, 3.543, 22.47], [5.378, 5.971, 12.349], [6.958, 7.328, 23.873], [-0.038, 8.799, 22.476], [-0.037, 6.076, 22.284], [6.952, 3.548, 22.476], [-0.038, 1.16, 20.255], [-0.038, 7.332, 23.867], [1.711, 9.916, 22.77], [3.463, 6.072, 22.287], [5.612, 2.797, 17.794], [4.412, 8.986, 16.925], [7.088, 4.997, 14.522], [6.954, 2.082, 23.867], [8.714, 8.478, 24.299], [5.201, 4.973, 20.601], [5.259, 10.318, 20.663], [3.067, 4.866, 12.24], [0.215, 7.911, 18.527], [9.868, 0.216, 12.775], [8.629, 4.818, 16.557], [10.102, 1.33, 16.708], [0.188, 6.647, 20.121], [2.012, 5.838, 13.538], [8.365, 4.855, 20.668], [1.228, 3.274, 16.629], [7.353, 9.316, 15.585], [3.473, 10.438, 18.985], [7.365, 0.511, 10.517], [3.008, 7.255, 14.044], [5.524, 10.508, 10.357], [3.489, 6.708, 16.581], [8.761, 9.373, 16.753], [7.83, 6.855, 12.489], [5.287, 6.748, 18.216], [3.738, 10.617, 16.029], [1.999, 4.84, 20.634], [2.782, 5.38, 18.35], [9.859, 1.993, 12.064]]}, "run_times": ["melt and quench of 2 cells with the learned potential PET-MAD, 64 runs (166 atoms): 2,461 to 4,590 s each on 4 vCPUs (AMD EPYC, Intel Xeon).", "r²SCAN relaxation, 128 runs (166 atoms): 135 to 1,340 s each on 16 vCPUs (AMD EPYC, Intel Xeon).", "HSE06 single point, 3 runs (166 atoms): 553 to 999 s each on 16 vCPUs (AMD EPYC, Intel Xeon)."]}